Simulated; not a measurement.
{"material": "amorphous Ti₀.₇Ta₀.₃O₂.₁₅ on GaN", "family": "amorphous insulators on GaN and silicon carbide", "design": {"channel": "GaN", "host": "Ti", "guest": "Ta", "share": 0.3, "nitrogen": 0}, "what": "one periodic stack of amorphous Ti₀.₇Ta₀.₃O₂.₁₅ and GaN(0001), with two interfaces", "formula": "Ga120Ta10Ti24H18N120O82", "method": "Quenched from the melt with the learned potential PET-MAD, and partly relaxed in r²SCAN with the channel's inner planes held. The barriers use this stack's line-up, HSE06 edges for the channel, and dielectric-dependent PBE0 edges for the vibrating glass. The channel is two mirrored halves, whose backs are capped with hydrogen and face each other across a gap.", "check_against_measurements": {"summary": "Barriers for holes were compared with 18 photoemission values from three groups, mostly of simple oxides on GaN. A change of insulator within one group's values was 0.63 eV off, against 1.03 eV for predicting no change, but among the metal oxides alone it was hardly better than predicting no change. Barriers for electrons failed the same check (1.6 eV off, no better than no change), and oxynitrides, the interface's own dipole and the other properties are unchecked.", "properties": {"barrier for holes": {"bar": "missed, with an error in a change of 0.63 eV, where 0.5 was allowed and predicting no change gives 1.03", "least_change_taken_as_resolved": "0.65 eV"}}, "failed": {"barrier for electrons": "an error in a change of 1.63 eV, against a bar of 0.50 and 1.60 for predicting no change"}}, "known_limit": "Against 12 measured cases on GaN and SiC, ten of this method's conduction edges were within about 0.8 eV, as often high as low. MgO's was about 3 eV too low, and that of an oxide of Al and Ti 1.5 eV too high. So a change in the barrier for electrons between insulators was no better than predicting none.", "caveats": ["By our own rule, a cell is partly crystallised if its cations' strongest Bragg peak is over half a perfect crystal's. Glassy ones have 0.15 to 0.4 of it, and some lie between.", "The hybrid's gaps of these glasses can miss those of real films by about 2 eV either way. Silica's is 9.9 eV against a measured 8.9 (Afanas'ev and Stesmans, 2000), and MgO's barriers on GaN are 2.3 eV for holes and 0.1 for electrons, against a measured 1.2 and 2.8 (Supardan and colleagues, 2019)."], "against_photoemission": "This very pair wasn't compared. In the check's TiO₂ on GaN, the insulator's conduction edge over the channel's valence edge is 0.53 eV above one group's measured value, and the barrier for holes is 0.34 eV above one group's measured value. This design may miss by another amount.", "quench_ps": 14.1, "partly_crystallised": false, "strongest_bragg_peak_of_the_cations": 0.358, "barriers_ev": {"electrons": 0.351, "holes": 1.371}, "r2scan_gap_at_one_k_point_ev": 2.269, "largest_force_left_ev_angstrom": 0.111, "structure_from_learned_potential": {"lattice_angstrom": [[9.567, 5.524, 0.0], [-9.567, 5.524, 0.0], [0.0, 0.0, 46.352]], "sites_fractional": [["Ga", 0.0055, 0.5068, 0.604], ["Ga", 0.1728, 0.8366, 0.6069], ["Ga", 0.9994, 0.0016, 0.6072], ["Ga", 0.1718, 0.3404, 0.6047], ["Ga", 0.3373, 0.6698, 0.6046], ["Ga", 0.3343, 0.175, 0.6077], ["Ga", 0.504, 0.5016, 0.6022], ["Ga", 0.6669, 0.8323, 0.6044], ["Ga", 0.5065, 0.0088, 0.6065], ["Ga", 0.6746, 0.3366, 0.6052], ["Ga", 0.8339, 0.6667, 0.6045], ["Ga", 0.8373, 0.1664, 0.6031], ["N", 0.1724, 0.6721, 0.5907], ["N", 0.3376, 0.0084, 0.5933], ["N", 0.1649, 0.1679, 0.5923], ["N", 0.3388, 0.5056, 0.5899], ["N", 0.5041, 0.8403, 0.592], ["N", 0.5051, 0.3331, 0.5917], ["N", 0.6699, 0.6696, 0.5902], ["N", 0.8342, 0.9978, 0.5907], ["N", 0.672, 0.1704, 0.5905], ["N", 0.8369, 0.5028, 0.5902], ["N", 0.0041, 0.8361, 0.5933], ["N", 0.003, 0.3374, 0.5916], ["Ga", 0.1676, 0.6679, 0.5492], ["Ga", 0.3341, 0.0015, 0.5505], ["Ga", 0.1663, 0.1663, 0.55], ["Ga", 0.3337, 0.501, 0.5486], ["Ga", 0.5007, 0.8347, 0.5497], ["Ga", 0.5005, 0.3321, 0.5495], ["Ga", 0.6674, 0.6673, 0.5486], ["Ga", 0.8337, 0.9993, 0.5491], ["Ga", 0.6669, 0.167, 0.5491], ["Ga", 0.8334, 0.5, 0.5489], ["Ga", 0.001, 0.834, 0.5503], ["Ga", 0.0006, 0.3342, 0.5493], ["N", 0.0, 0.5, 0.5355], ["N", 0.1667, 0.8333, 0.5355], ["N", 0.0, 0.0, 0.5355], ["N", 0.1667, 0.3333, 0.5355], ["N", 0.3333, 0.6667, 0.5355], ["N", 0.3333, 0.1667, 0.5355], ["N", 0.5, 0.5, 0.5355], ["N", 0.6667, 0.8333, 0.5355], ["N", 0.5, 0.0, 0.5355], ["N", 0.6667, 0.3333, 0.5355], ["N", 0.8333, 0.6667, 0.5355], ["N", 0.8333, 0.1667, 0.5355], ["Ga", 0.0, 0.5, 0.4933], ["Ga", 0.1667, 0.8333, 0.4933], ["Ga", 0.0, 0.0, 0.4933], ["Ga", 0.1667, 0.3333, 0.4933], ["Ga", 0.3333, 0.6667, 0.4933], ["Ga", 0.3333, 0.1667, 0.4933], ["Ga", 0.5, 0.5, 0.4933], ["Ga", 0.6667, 0.8333, 0.4933], ["Ga", 0.5, 0.0, 0.4933], ["Ga", 0.6667, 0.3333, 0.4933], ["Ga", 0.8333, 0.6667, 0.4933], ["Ga", 0.8333, 0.1667, 0.4933], ["N", 0.1667, 0.6667, 0.4794], ["N", 0.3333, 1.0, 0.4794], ["N", 0.1667, 0.1667, 0.4794], ["N", 0.3333, 0.5, 0.4794], ["N", 0.5, 0.8333, 0.4794], ["N", 0.5, 0.3333, 0.4794], ["N", 0.6667, 0.6667, 0.4794], ["N", 0.8333, 1.0, 0.4794], ["N", 0.6667, 0.1667, 0.4794], ["N", 0.8333, 0.5, 0.4794], ["N", 0.0, 0.8333, 0.4794], ["N", 1.0, 0.3333, 0.4794], ["Ga", 0.1667, 0.6667, 0.4372], ["Ga", 0.3333, 1.0, 0.4372], ["Ga", 0.1667, 0.1667, 0.4372], ["Ga", 0.3333, 0.5, 0.4372], ["Ga", 0.5, 0.8333, 0.4372], ["Ga", 0.5, 0.3333, 0.4372], ["Ga", 0.6667, 0.6667, 0.4372], ["Ga", 0.8333, 1.0, 0.4372], ["Ga", 0.6667, 0.1667, 0.4372], ["Ga", 0.8333, 0.5, 0.4372], ["Ga", 0.0, 0.8333, 0.4372], ["Ga", 1.0, 0.3333, 0.4372], ["N", 0.0, 0.5, 0.4234], ["N", 0.1667, 0.8333, 0.4234], ["N", 0.0, 0.0, 0.4234], ["N", 0.1667, 0.3333, 0.4234], ["N", 0.3333, 0.6667, 0.4234], ["N", 0.3333, 0.1667, 0.4234], ["N", 0.5, 0.5, 0.4234], ["N", 0.6667, 0.8333, 0.4234], ["N", 0.5, 0.0, 0.4234], ["N", 0.6667, 0.3333, 0.4234], ["N", 0.8333, 0.6667, 0.4234], ["N", 0.8333, 0.1667, 0.4234], ["Ga", 0.0, 0.5, 0.3812], ["Ga", 0.1667, 0.8333, 0.3812], ["Ga", 0.0, 0.0, 0.3812], ["Ga", 0.1667, 0.3333, 0.3812], ["Ga", 0.3333, 0.6667, 0.3812], ["Ga", 0.3333, 0.1667, 0.3812], ["Ga", 0.5, 0.5, 0.3812], ["Ga", 0.6667, 0.8333, 0.3812], ["Ga", 0.5, 0.0, 0.3812], ["Ga", 0.6667, 0.3333, 0.3812], ["Ga", 0.8333, 0.6667, 0.3812], ["Ga", 0.8333, 0.1667, 0.3812], ["N", 0.1667, 0.6667, 0.3674], ["N", 0.3333, 1.0, 0.3674], ["N", 0.1667, 0.1667, 0.3674], ["N", 0.3333, 0.5, 0.3674], ["N", 0.5, 0.8333, 0.3674], ["N", 0.5, 0.3333, 0.3674], ["N", 0.6667, 0.6667, 0.3674], ["N", 0.8333, 1.0, 0.3674], ["N", 0.6667, 0.1667, 0.3674], ["N", 0.8333, 0.5, 0.3674], ["N", 0.0, 0.8333, 0.3674], ["N", 1.0, 0.3333, 0.3674], ["H", 0.3333, 1.0, 0.3454], ["H", 0.1667, 0.1667, 0.3454], ["H", 0.3333, 0.5, 0.3454], ["H", 0.5, 0.8333, 0.3454], ["H", 0.6667, 0.6667, 0.3454], ["H", 0.6667, 0.1667, 0.3454], ["H", 0.8333, 0.5, 0.3454], ["H", 0.0, 0.8333, 0.3454], ["H", 1.0, 0.3333, 0.3454], ["Ga", 0.0021, 0.4987, 0.0002], ["Ga", 0.1646, 0.8333, 0.0015], ["Ga", 0.0011, 0.0024, 0.9996], ["Ga", 0.1665, 0.3329, 0.9983], ["Ga", 0.3331, 0.6687, 0.9999], ["Ga", 0.3355, 0.1665, 0.0009], ["Ga", 0.5016, 0.5057, 0.9996], ["Ga", 0.6701, 0.8381, 0.0006], ["Ga", 0.4947, 0.9976, 0.9995], ["Ga", 0.664, 0.3333, 0.0017], ["Ga", 0.8336, 0.6672, 0.0004], ["Ga", 0.8342, 0.1675, 0.0008], ["N", 0.1664, 0.6674, 0.0143], ["N", 0.332, 0.0005, 0.0152], ["N", 0.1682, 0.1687, 0.0132], ["N", 0.3315, 0.5, 0.0131], ["N", 0.501, 0.8335, 0.0133], ["N", 0.4975, 0.3374, 0.0144], ["N", 0.6681, 0.6703, 0.0145], ["N", 0.8357, 0.0019, 0.0144], ["N", 0.6645, 0.1642, 0.0134], ["N", 0.8348, 0.4998, 0.0133], ["N", 0.998, 0.8353, 0.0139], ["N", 0.0012, 0.3314, 0.0142], ["Ga", 0.1668, 0.6667, 0.0561], ["Ga", 0.3334, 0.0003, 0.0564], ["Ga", 0.1669, 0.1674, 0.0555], ["Ga", 0.333, 0.4996, 0.0554], ["Ga", 0.5002, 0.8333, 0.0557], ["Ga", 0.4992, 0.3342, 0.0561], ["Ga", 0.6668, 0.6671, 0.0561], ["Ga", 0.8339, 0.0001, 0.0561], ["Ga", 0.6662, 0.1657, 0.0558], ["Ga", 0.834, 0.5003, 0.0558], ["Ga", 0.9996, 0.8339, 0.0559], ["Ga", 0.0007, 0.3329, 0.0559], ["N", 0.0, 0.5, 0.0698], ["N", 0.1667, 0.8333, 0.0698], ["N", 0.0, 0.0, 0.0698], ["N", 0.1667, 0.3333, 0.0698], ["N", 0.3333, 0.6667, 0.0698], ["N", 0.3333, 0.1667, 0.0698], ["N", 0.5, 0.5, 0.0698], ["N", 0.6667, 0.8333, 0.0698], ["N", 0.5, 0.0, 0.0698], ["N", 0.6667, 0.3333, 0.0698], ["N", 0.8333, 0.6667, 0.0698], ["N", 0.8333, 0.1667, 0.0698], ["Ga", 0.0, 0.5, 0.1121], ["Ga", 0.1667, 0.8333, 0.1121], ["Ga", 0.0, 0.0, 0.1121], ["Ga", 0.1667, 0.3333, 0.1121], ["Ga", 0.3333, 0.6667, 0.1121], ["Ga", 0.3333, 0.1667, 0.1121], ["Ga", 0.5, 0.5, 0.1121], ["Ga", 0.6667, 0.8333, 0.1121], ["Ga", 0.5, 0.0, 0.1121], ["Ga", 0.6667, 0.3333, 0.1121], ["Ga", 0.8333, 0.6667, 0.1121], ["Ga", 0.8333, 0.1667, 0.1121], ["N", 0.1667, 0.6667, 0.1259], ["N", 0.3333, 1.0, 0.1259], ["N", 0.1667, 0.1667, 0.1259], ["N", 0.3333, 0.5, 0.1259], ["N", 0.5, 0.8333, 0.1259], ["N", 0.5, 0.3333, 0.1259], ["N", 0.6667, 0.6667, 0.1259], ["N", 0.8333, 1.0, 0.1259], ["N", 0.6667, 0.1667, 0.1259], ["N", 0.8333, 0.5, 0.1259], ["N", 0.0, 0.8333, 0.1259], ["N", 1.0, 0.3333, 0.1259], ["Ga", 0.1667, 0.6667, 0.1681], ["Ga", 0.3333, 1.0, 0.1681], ["Ga", 0.1667, 0.1667, 0.1681], ["Ga", 0.3333, 0.5, 0.1681], ["Ga", 0.5, 0.8333, 0.1681], ["Ga", 0.5, 0.3333, 0.1681], ["Ga", 0.6667, 0.6667, 0.1681], ["Ga", 0.8333, 1.0, 0.1681], ["Ga", 0.6667, 0.1667, 0.1681], ["Ga", 0.8333, 0.5, 0.1681], ["Ga", 0.0, 0.8333, 0.1681], ["Ga", 1.0, 0.3333, 0.1681], ["N", 0.0, 0.5, 0.1819], ["N", 0.1667, 0.8333, 0.1819], ["N", 0.0, 0.0, 0.1819], ["N", 0.1667, 0.3333, 0.1819], ["N", 0.3333, 0.6667, 0.1819], ["N", 0.3333, 0.1667, 0.1819], ["N", 0.5, 0.5, 0.1819], ["N", 0.6667, 0.8333, 0.1819], ["N", 0.5, 0.0, 0.1819], ["N", 0.6667, 0.3333, 0.1819], ["N", 0.8333, 0.6667, 0.1819], ["N", 0.8333, 0.1667, 0.1819], ["Ga", 0.0, 0.5, 0.2241], ["Ga", 0.1667, 0.8333, 0.2241], ["Ga", 0.0, 0.0, 0.2241], ["Ga", 0.1667, 0.3333, 0.2241], ["Ga", 0.3333, 0.6667, 0.2241], ["Ga", 0.3333, 0.1667, 0.2241], ["Ga", 0.5, 0.5, 0.2241], ["Ga", 0.6667, 0.8333, 0.2241], ["Ga", 0.5, 0.0, 0.2241], ["Ga", 0.6667, 0.3333, 0.2241], ["Ga", 0.8333, 0.6667, 0.2241], ["Ga", 0.8333, 0.1667, 0.2241], ["N", 0.1667, 0.6667, 0.2379], ["N", 0.3333, 1.0, 0.2379], ["N", 0.1667, 0.1667, 0.2379], ["N", 0.3333, 0.5, 0.2379], ["N", 0.5, 0.8333, 0.2379], ["N", 0.5, 0.3333, 0.2379], ["N", 0.6667, 0.6667, 0.2379], ["N", 0.8333, 1.0, 0.2379], ["N", 0.6667, 0.1667, 0.2379], ["N", 0.8333, 0.5, 0.2379], ["N", 0.0, 0.8333, 0.2379], ["N", 1.0, 0.3333, 0.2379], ["H", 0.3333, 1.0, 0.2599], ["H", 0.1667, 0.1667, 0.2599], ["H", 0.3333, 0.5, 0.2599], ["H", 0.5, 0.8333, 0.2599], ["H", 0.6667, 0.6667, 0.2599], ["H", 0.6667, 0.1667, 0.2599], ["H", 0.8333, 0.5, 0.2599], ["H", 0.0, 0.8333, 0.2599], ["H", 1.0, 0.3333, 0.2599], ["O", 0.4751, 0.0954, 0.9148], ["Ti", 0.5418, 0.8488, 0.7725], ["Ti", 0.1102, 0.6819, 0.8853], ["O", 0.7199, 0.0603, 0.9081], ["Ti", 0.9342, 0.7821, 0.7124], ["O", 0.6021, 0.1957, 0.702], ["O", 0.8879, 0.3528, 0.6857], ["O", 0.7412, 0.5712, 0.8554], ["O", 0.3862, 0.826, 0.8037], ["O", 0.1081, 0.926, 0.7784], ["O", 0.8313, 0.1363, 0.6427], ["Ti", 0.5663, 0.3456, 0.7117], ["O", 0.1816, 0.3372, 0.9565], ["O", 0.5245, 0.2227, 0.8631], ["Ti", 0.2447, 0.4083, 0.834], ["Ta", 0.8343, 0.0266, 0.9336], ["Ti", 0.0342, 0.1117, 0.8686], ["O", 0.679, 0.6137, 0.7965], ["O", 0.7942, 0.7993, 0.6916], ["Ti", 0.641, 0.617, 0.7603], ["O", 0.1067, 0.4325, 0.812], ["O", 0.0984, 0.3157, 0.8588], ["O", 0.7237, 0.3398, 0.6445], ["O", 0.3213, 0.5187, 0.9084], ["O", 0.8809, 0.0869, 0.8452], ["Ti", 0.3957, 0.9338, 0.8331], ["O", 0.6702, 0.8088, 0.6453], ["O", 0.7034, 0.8606, 0.96], ["O", 0.6801, 0.3317, 0.909], ["O", 0.9622, 0.9912, 0.6466], ["O", 0.0936, 0.5408, 0.907], ["O", 0.9618, 0.9207, 0.8663], ["O", 0.2768, 0.2083, 0.7554], ["Ti", 0.2029, 0.6385, 0.8203], ["O", 0.1875, 0.0233, 0.9164], ["O", 0.8495, 0.6971, 0.7484], ["O", 0.5273, 0.5557, 0.961], ["O", 0.6361, 0.7741, 0.7545], ["O", 0.5888, 0.9975, 0.7507], ["O", 0.0119, 0.1322, 0.9089], ["Ti", 0.6853, 0.6862, 0.9435], ["O", 0.6337, 0.6013, 0.905], ["O", 0.4379, 0.5115, 0.7681], ["Ta", 0.3904, 0.2317, 0.8405], ["Ta", 0.1852, 0.6429, 0.7419], ["O", 0.4384, 0.9594, 0.962], ["O", 0.2381, 0.7897, 0.8489], ["O", 0.0727, 0.4447, 0.7395], ["Ti", 0.0113, 0.7415, 0.7743], ["O", 0.3655, 0.0323, 0.7366], ["O", 0.5667, 0.004, 0.8551], ["O", 0.3134, 0.6524, 0.9601], ["Ti", 0.4429, 0.4733, 0.897], ["O", 0.2585, 0.815, 0.9072], ["O", 0.3239, 0.2271, 0.6453], ["Ti", 0.5227, 0.266, 0.9321], ["O", 0.5037, 0.5015, 0.6419], ["O", 0.2117, 0.1478, 0.8588], ["O", 0.5539, 0.0587, 0.645], ["O", 0.0301, 0.4759, 0.9623], ["Ti", 0.4141, 0.3491, 0.7767], ["O", 0.9161, 0.6542, 0.8064], ["Ta", 0.7126, 0.1746, 0.6672], ["Ti", 0.1756, 0.1489, 0.9371], ["O", 0.9633, 0.6707, 0.6893], ["O", 0.3888, 0.3132, 0.9173], ["O", 0.399, 0.8772, 0.694], ["O", 0.2068, 0.3908, 0.6424], ["O", 0.7924, 0.6221, 0.6432], ["O", 0.5411, 0.3524, 0.8102], ["O", 0.8208, 0.277, 0.8694], ["Ti", 0.8646, 0.5238, 0.6637], ["O", 0.1747, 0.3357, 0.6951], ["O", 0.3221, 0.1428, 0.9604], ["O", 0.6917, 0.7947, 0.8579], ["O", 0.3335, 0.6002, 0.8336], ["O", 0.8388, 0.148, 0.9613], ["O", 0.3467, 0.6956, 0.6439], ["Ti", 0.954, 0.3705, 0.8407], ["O", 0.014, 0.0385, 0.9593], ["O", 0.3699, 0.7251, 0.7505], ["O", 0.9599, 0.7017, 0.89], ["O", 0.0109, 0.5503, 0.6427], ["Ta", 0.7396, 0.5044, 0.8198], ["O", 0.813, 0.8467, 0.915], ["Ti", 0.7016, 0.9475, 0.8418], ["O", 0.8175, 0.3825, 0.8191], ["Ta", 0.8163, 0.7502, 0.8803], ["O", 0.068, 0.9649, 0.7173], ["O", 0.4006, 0.2919, 0.699], ["O", 0.2036, 0.8445, 0.646], ["Ta", 0.6481, 0.1745, 0.8877], ["O", 0.1048, 0.7591, 0.7365], ["Ti", 0.6349, 0.6272, 0.6698], ["Ti", 0.0672, 0.411, 0.7003], ["O", 0.5827, 0.4105, 0.7495], ["O", 0.4781, 0.5603, 0.6894], ["Ta", 0.2949, 0.9423, 0.937], ["O", 0.7255, 0.0362, 0.6905], ["O", 0.0511, 0.5541, 0.8503], ["O", 0.6588, 0.9188, 0.8046], ["O", 0.2917, 0.3011, 0.8102], ["Ta", 0.1817, 0.5036, 0.9394], ["Ti", 0.2029, 0.0286, 0.7456], ["Ti", 0.2662, 0.7552, 0.6679], ["O", 0.151, 0.8342, 0.9623], ["Ta", 0.3319, 0.3734, 0.6677], ["O", 0.1293, 0.6542, 0.7822], ["Ti", 0.8088, 0.9504, 0.6666], ["Ti", 0.4992, 0.0135, 0.719], ["O", 0.8158, 0.6685, 0.961], ["O", 0.6837, 0.4976, 0.6903], ["O", 0.4051, 0.4151, 0.8587], ["O", 0.6177, 0.3114, 0.964], ["O", 0.1787, 0.6069, 0.698], ["O", 0.3552, 0.0648, 0.8205]]}, "structure_after_r2scan": {"lattice_angstrom": [[9.567, 5.524, 0.0], [-9.567, 5.524, 0.0], [0.0, 0.0, 46.352]], "sites_fractional": [["Ga", 0.0047, 0.5057, 0.6041], ["Ga", 0.17, 0.8353, 0.6064], ["Ga", 0.9974, 0.9995, 0.6072], ["Ga", 0.17, 0.3383, 0.6046], ["Ga", 0.3347, 0.6684, 0.6051], ["Ga", 0.3325, 0.1726, 0.6075], ["Ga", 0.5017, 0.4996, 0.6024], ["Ga", 0.6656, 0.83, 0.6048], ["Ga", 0.5049, 0.0062, 0.6067], ["Ga", 0.673, 0.3337, 0.6052], ["Ga", 0.8313, 0.6634, 0.6048], ["Ga", 0.8359, 0.1652, 0.6029], ["N", 0.1706, 0.671, 0.5907], ["N", 0.3365, 0.0064, 0.5934], ["N", 0.1635, 0.1662, 0.5923], ["N", 0.337, 0.5044, 0.5902], ["N", 0.5023, 0.8375, 0.5924], ["N", 0.5038, 0.3317, 0.5919], ["N", 0.668, 0.6671, 0.5904], ["N", 0.8323, 0.9958, 0.5908], ["N", 0.67, 0.1679, 0.5905], ["N", 0.8358, 0.5006, 0.5905], ["N", 0.0007, 0.8334, 0.5932], ["N", 0.0021, 0.3365, 0.5916], ["Ga", 0.1674, 0.6676, 0.5491], ["Ga", 0.3342, 0.0014, 0.5505], ["Ga", 0.1661, 0.1662, 0.5499], ["Ga", 0.3336, 0.5011, 0.5488], ["Ga", 0.5004, 0.8344, 0.5498], ["Ga", 0.5005, 0.3321, 0.5495], ["Ga", 0.6673, 0.6672, 0.5488], ["Ga", 0.8334, 0.9989, 0.5491], ["Ga", 0.6666, 0.1667, 0.5491], ["Ga", 0.8334, 0.4998, 0.549], ["Ga", 0.0004, 0.8336, 0.5502], ["Ga", 0.0005, 0.3342, 0.5493], ["N", 0.0, 0.5, 0.5355], ["N", 0.1667, 0.8333, 0.5355], ["N", 0.0, 0.0, 0.5355], ["N", 0.1667, 0.3333, 0.5355], ["N", 0.3333, 0.6667, 0.5355], ["N", 0.3333, 0.1667, 0.5355], ["N", 0.5, 0.5, 0.5355], ["N", 0.6667, 0.8333, 0.5355], ["N", 0.5, 0.0, 0.5355], ["N", 0.6667, 0.3333, 0.5355], ["N", 0.8333, 0.6667, 0.5355], ["N", 0.8333, 0.1667, 0.5355], ["Ga", 0.0, 0.5, 0.4933], ["Ga", 0.1667, 0.8333, 0.4933], ["Ga", 0.0, 0.0, 0.4933], ["Ga", 0.1667, 0.3333, 0.4933], ["Ga", 0.3333, 0.6667, 0.4933], ["Ga", 0.3333, 0.1667, 0.4933], ["Ga", 0.5, 0.5, 0.4933], ["Ga", 0.6667, 0.8333, 0.4933], ["Ga", 0.5, 0.0, 0.4933], ["Ga", 0.6667, 0.3333, 0.4933], ["Ga", 0.8333, 0.6667, 0.4933], ["Ga", 0.8333, 0.1667, 0.4933], ["N", 0.1667, 0.6667, 0.4794], ["N", 0.3333, 1.0, 0.4794], ["N", 0.1667, 0.1667, 0.4794], ["N", 0.3333, 0.5, 0.4794], ["N", 0.5, 0.8333, 0.4794], ["N", 0.5, 0.3333, 0.4794], ["N", 0.6667, 0.6667, 0.4794], ["N", 0.8333, 1.0, 0.4794], ["N", 0.6667, 0.1667, 0.4794], ["N", 0.8333, 0.5, 0.4794], ["N", 0.0, 0.8333, 0.4794], ["N", 1.0, 0.3333, 0.4794], ["Ga", 0.1667, 0.6667, 0.4372], ["Ga", 0.3333, 1.0, 0.4372], ["Ga", 0.1667, 0.1667, 0.4372], ["Ga", 0.3333, 0.5, 0.4372], ["Ga", 0.5, 0.8333, 0.4372], ["Ga", 0.5, 0.3333, 0.4372], ["Ga", 0.6667, 0.6667, 0.4372], ["Ga", 0.8333, 1.0, 0.4372], ["Ga", 0.6667, 0.1667, 0.4372], ["Ga", 0.8333, 0.5, 0.4372], ["Ga", 0.0, 0.8333, 0.4372], ["Ga", 1.0, 0.3333, 0.4372], ["N", 0.0, 0.5, 0.4234], ["N", 0.1667, 0.8333, 0.4234], ["N", 0.0, 0.0, 0.4234], ["N", 0.1667, 0.3333, 0.4234], ["N", 0.3333, 0.6667, 0.4234], ["N", 0.3333, 0.1667, 0.4234], ["N", 0.5, 0.5, 0.4234], ["N", 0.6667, 0.8333, 0.4234], ["N", 0.5, 0.0, 0.4234], ["N", 0.6667, 0.3333, 0.4234], ["N", 0.8333, 0.6667, 0.4234], ["N", 0.8333, 0.1667, 0.4234], ["Ga", 0.0, 0.5, 0.3812], ["Ga", 0.1667, 0.8333, 0.3812], ["Ga", 0.0, 0.0, 0.3812], ["Ga", 0.1667, 0.3333, 0.3812], ["Ga", 0.3333, 0.6667, 0.3812], ["Ga", 0.3333, 0.1667, 0.3812], ["Ga", 0.5, 0.5, 0.3812], ["Ga", 0.6667, 0.8333, 0.3812], ["Ga", 0.5, 0.0, 0.3812], ["Ga", 0.6667, 0.3333, 0.3812], ["Ga", 0.8333, 0.6667, 0.3812], ["Ga", 0.8333, 0.1667, 0.3812], ["N", 0.1667, 0.6667, 0.3674], ["N", 0.3333, 1.0, 0.3674], ["N", 0.1667, 0.1667, 0.3674], ["N", 0.3333, 0.5, 0.3674], ["N", 0.5, 0.8333, 0.3674], ["N", 0.5, 0.3333, 0.3674], ["N", 0.6667, 0.6667, 0.3674], ["N", 0.8333, 1.0, 0.3674], ["N", 0.6667, 0.1667, 0.3674], ["N", 0.8333, 0.5, 0.3674], ["N", 0.0, 0.8333, 0.3674], ["N", 1.0, 0.3333, 0.3674], ["H", 0.3333, 1.0, 0.3454], ["H", 0.1667, 0.1667, 0.3454], ["H", 0.3333, 0.5, 0.3454], ["H", 0.5, 0.8333, 0.3454], ["H", 0.6667, 0.6667, 0.3454], ["H", 0.6667, 0.1667, 0.3454], ["H", 0.8333, 0.5, 0.3454], ["H", 0.0, 0.8333, 0.3454], ["H", 1.0, 0.3333, 0.3454], ["Ga", 0.0009, 0.497, 0.0], ["Ga", 0.1633, 0.8319, 0.0016], ["Ga", 0.9993, 0.0008, 0.9996], ["Ga", 0.1656, 0.3313, 0.9986], ["Ga", 0.3314, 0.6665, 0.9997], ["Ga", 0.3333, 0.1643, 0.001], ["Ga", 0.4999, 0.5036, 0.0], ["Ga", 0.669, 0.836, 0.0008], ["Ga", 0.4929, 0.9953, 0.9994], ["Ga", 0.6622, 0.3312, 0.001], ["Ga", 0.8323, 0.6655, 0.0005], ["Ga", 0.8328, 0.1656, 0.0003], ["N", 0.1653, 0.6658, 0.0142], ["N", 0.3308, 0.999, 0.0152], ["N", 0.1665, 0.1669, 0.0133], ["N", 0.3302, 0.4985, 0.0133], ["N", 0.4997, 0.8315, 0.0132], ["N", 0.4965, 0.335, 0.0141], ["N", 0.6672, 0.6687, 0.0146], ["N", 0.8346, 0.0006, 0.0144], ["N", 0.6633, 0.1627, 0.013], ["N", 0.8331, 0.4976, 0.0131], ["N", 0.9967, 0.834, 0.0139], ["N", 0.9998, 0.3295, 0.0139], ["Ga", 0.1667, 0.6665, 0.056], ["Ga", 0.3333, 0.0001, 0.0565], ["Ga", 0.1666, 0.1671, 0.0556], ["Ga", 0.3327, 0.4995, 0.0555], ["Ga", 0.4999, 0.833, 0.0556], ["Ga", 0.4991, 0.3339, 0.0561], ["Ga", 0.6667, 0.6671, 0.0562], ["Ga", 0.8338, 0.0001, 0.0561], ["Ga", 0.6661, 0.1656, 0.0556], ["Ga", 0.8337, 0.4999, 0.0557], ["Ga", 0.9994, 0.8338, 0.056], ["Ga", 0.0005, 0.3327, 0.0558], ["N", 0.0, 0.5, 0.0698], ["N", 0.1667, 0.8333, 0.0698], ["N", 0.0, 0.0, 0.0698], ["N", 0.1667, 0.3333, 0.0698], ["N", 0.3333, 0.6667, 0.0698], ["N", 0.3333, 0.1667, 0.0698], ["N", 0.5, 0.5, 0.0698], ["N", 0.6667, 0.8333, 0.0698], ["N", 0.5, 0.0, 0.0698], ["N", 0.6667, 0.3333, 0.0698], ["N", 0.8333, 0.6667, 0.0698], ["N", 0.8333, 0.1667, 0.0698], ["Ga", 0.0, 0.5, 0.1121], ["Ga", 0.1667, 0.8333, 0.1121], ["Ga", 0.0, 0.0, 0.1121], ["Ga", 0.1667, 0.3333, 0.1121], ["Ga", 0.3333, 0.6667, 0.1121], ["Ga", 0.3333, 0.1667, 0.1121], ["Ga", 0.5, 0.5, 0.1121], ["Ga", 0.6667, 0.8333, 0.1121], ["Ga", 0.5, 0.0, 0.1121], ["Ga", 0.6667, 0.3333, 0.1121], ["Ga", 0.8333, 0.6667, 0.1121], ["Ga", 0.8333, 0.1667, 0.1121], ["N", 0.1667, 0.6667, 0.1259], ["N", 0.3333, 1.0, 0.1259], ["N", 0.1667, 0.1667, 0.1259], ["N", 0.3333, 0.5, 0.1259], ["N", 0.5, 0.8333, 0.1259], ["N", 0.5, 0.3333, 0.1259], ["N", 0.6667, 0.6667, 0.1259], ["N", 0.8333, 1.0, 0.1259], ["N", 0.6667, 0.1667, 0.1259], ["N", 0.8333, 0.5, 0.1259], ["N", 0.0, 0.8333, 0.1259], ["N", 1.0, 0.3333, 0.1259], ["Ga", 0.1667, 0.6667, 0.1681], ["Ga", 0.3333, 1.0, 0.1681], ["Ga", 0.1667, 0.1667, 0.1681], ["Ga", 0.3333, 0.5, 0.1681], ["Ga", 0.5, 0.8333, 0.1681], ["Ga", 0.5, 0.3333, 0.1681], ["Ga", 0.6667, 0.6667, 0.1681], ["Ga", 0.8333, 1.0, 0.1681], ["Ga", 0.6667, 0.1667, 0.1681], ["Ga", 0.8333, 0.5, 0.1681], ["Ga", 0.0, 0.8333, 0.1681], ["Ga", 1.0, 0.3333, 0.1681], ["N", 0.0, 0.5, 0.1819], ["N", 0.1667, 0.8333, 0.1819], ["N", 0.0, 0.0, 0.1819], ["N", 0.1667, 0.3333, 0.1819], ["N", 0.3333, 0.6667, 0.1819], ["N", 0.3333, 0.1667, 0.1819], ["N", 0.5, 0.5, 0.1819], ["N", 0.6667, 0.8333, 0.1819], ["N", 0.5, 0.0, 0.1819], ["N", 0.6667, 0.3333, 0.1819], ["N", 0.8333, 0.6667, 0.1819], ["N", 0.8333, 0.1667, 0.1819], ["Ga", 0.0, 0.5, 0.2241], ["Ga", 0.1667, 0.8333, 0.2241], ["Ga", 0.0, 0.0, 0.2241], ["Ga", 0.1667, 0.3333, 0.2241], ["Ga", 0.3333, 0.6667, 0.2241], ["Ga", 0.3333, 0.1667, 0.2241], ["Ga", 0.5, 0.5, 0.2241], ["Ga", 0.6667, 0.8333, 0.2241], ["Ga", 0.5, 0.0, 0.2241], ["Ga", 0.6667, 0.3333, 0.2241], ["Ga", 0.8333, 0.6667, 0.2241], ["Ga", 0.8333, 0.1667, 0.2241], ["N", 0.1667, 0.6667, 0.2379], ["N", 0.3333, 1.0, 0.2379], ["N", 0.1667, 0.1667, 0.2379], ["N", 0.3333, 0.5, 0.2379], ["N", 0.5, 0.8333, 0.2379], ["N", 0.5, 0.3333, 0.2379], ["N", 0.6667, 0.6667, 0.2379], ["N", 0.8333, 1.0, 0.2379], ["N", 0.6667, 0.1667, 0.2379], ["N", 0.8333, 0.5, 0.2379], ["N", 0.0, 0.8333, 0.2379], ["N", 1.0, 0.3333, 0.2379], ["H", 0.3333, 1.0, 0.2599], ["H", 0.1667, 0.1667, 0.2599], ["H", 0.3333, 0.5, 0.2599], ["H", 0.5, 0.8333, 0.2599], ["H", 0.6667, 0.6667, 0.2599], ["H", 0.6667, 0.1667, 0.2599], ["H", 0.8333, 0.5, 0.2599], ["H", 0.0, 0.8333, 0.2599], ["H", 1.0, 0.3333, 0.2599], ["O", 0.4713, 0.0876, 0.9149], ["Ti", 0.5243, 0.8294, 0.7713], ["Ti", 0.102, 0.6702, 0.8856], ["O", 0.7148, 0.0501, 0.9079], ["Ti", 0.9263, 0.7667, 0.7127], ["O", 0.5887, 0.1777, 0.7021], ["O", 0.8781, 0.3454, 0.6864], ["O", 0.729, 0.556, 0.8554], ["O", 0.3688, 0.8102, 0.8045], ["O", 0.0936, 0.9176, 0.7782], ["O", 0.8318, 0.139, 0.6423], ["Ti", 0.5582, 0.3319, 0.7115], ["O", 0.177, 0.331, 0.9567], ["O", 0.509, 0.2008, 0.8625], ["Ti", 0.2308, 0.3933, 0.8343], ["Ta", 0.8313, 0.0177, 0.9337], ["Ti", 0.0207, 0.0942, 0.8679], ["O", 0.6624, 0.6019, 0.7956], ["O", 0.7862, 0.784, 0.6916], ["Ti", 0.6276, 0.603, 0.7592], ["O", 0.0977, 0.4252, 0.8115], ["O", 0.0792, 0.2975, 0.8575], ["O", 0.7195, 0.3317, 0.6445], ["O", 0.317, 0.5097, 0.9085], ["O", 0.8646, 0.059, 0.8443], ["Ti", 0.3846, 0.924, 0.8334], ["O", 0.6664, 0.8006, 0.6455], ["O", 0.7006, 0.8538, 0.9601], ["O", 0.6786, 0.3197, 0.9067], ["O", 0.9589, 0.985, 0.6465], ["O", 0.0876, 0.5274, 0.9062], ["O", 0.9525, 0.9029, 0.8662], ["O", 0.2527, 0.2027, 0.755], ["Ti", 0.1958, 0.6306, 0.8208], ["O", 0.1858, 0.0166, 0.9162], ["O", 0.8351, 0.682, 0.7484], ["O", 0.5229, 0.5491, 0.9614], ["O", 0.6201, 0.7587, 0.7526], ["O", 0.5635, 0.9763, 0.7494], ["O", 0.0045, 0.1198, 0.9082], ["Ti", 0.6798, 0.678, 0.9439], ["O", 0.6278, 0.5884, 0.9057], ["O", 0.4234, 0.5003, 0.7679], ["Ta", 0.3795, 0.2181, 0.84], ["Ta", 0.1655, 0.6246, 0.7427], ["O", 0.4352, 0.9534, 0.9621], ["O", 0.2299, 0.7816, 0.85], ["O", 0.057, 0.427, 0.7408], ["Ti", 0.9975, 0.7324, 0.7748], ["O", 0.3474, 0.0273, 0.7383], ["O", 0.5558, 0.9861, 0.8551], ["O", 0.3092, 0.6445, 0.96], ["Ti", 0.4374, 0.4641, 0.8964], ["O", 0.2508, 0.8034, 0.908], ["O", 0.3216, 0.2199, 0.6455], ["Ti", 0.5274, 0.2636, 0.9303], ["O", 0.4971, 0.4949, 0.6421], ["O", 0.1991, 0.135, 0.8579], ["O", 0.5501, 0.0487, 0.6455], ["O", 0.0268, 0.4732, 0.9621], ["Ti", 0.3977, 0.3375, 0.776], ["O", 0.9005, 0.6516, 0.8071], ["Ta", 0.7098, 0.1644, 0.6672], ["Ti", 0.1735, 0.1411, 0.9371], ["O", 0.9617, 0.6631, 0.6885], ["O", 0.387, 0.3052, 0.9168], ["O", 0.3667, 0.8599, 0.6948], ["O", 0.2026, 0.383, 0.6427], ["O", 0.7867, 0.6109, 0.6432], ["O", 0.5266, 0.341, 0.81], ["O", 0.8061, 0.2559, 0.8659], ["Ti", 0.8591, 0.512, 0.6637], ["O", 0.1673, 0.3246, 0.6952], ["O", 0.3143, 0.1363, 0.9607], ["O", 0.6792, 0.7753, 0.8581], ["O", 0.3198, 0.587, 0.8355], ["O", 0.8358, 0.1412, 0.9609], ["O", 0.3294, 0.6874, 0.6445], ["Ti", 0.9434, 0.3652, 0.8386], ["O", 0.0093, 0.0313, 0.9591], ["O", 0.3492, 0.7036, 0.752], ["O", 0.9486, 0.6847, 0.8911], ["O", 0.0117, 0.5455, 0.6434], ["Ta", 0.7261, 0.495, 0.8192], ["O", 0.8048, 0.8363, 0.9147], ["Ti", 0.686, 0.9243, 0.8409], ["O", 0.8081, 0.3777, 0.817], ["Ta", 0.8072, 0.7349, 0.8806], ["O", 0.0535, 0.9518, 0.7169], ["O", 0.3925, 0.2792, 0.6993], ["O", 0.1893, 0.8379, 0.6457], ["Ta", 0.6406, 0.1555, 0.8864], ["O", 0.0847, 0.7408, 0.7368], ["Ti", 0.6299, 0.6162, 0.6701], ["Ti", 0.0555, 0.3942, 0.7016], ["O", 0.568, 0.3971, 0.7493], ["O", 0.4748, 0.5483, 0.6904], ["Ta", 0.2916, 0.9353, 0.937], ["O", 0.7316, 0.0299, 0.69], ["O", 0.0394, 0.5463, 0.8499], ["O", 0.6393, 0.8952, 0.8036], ["O", 0.2776, 0.289, 0.8099], ["Ta", 0.1769, 0.4958, 0.9394], ["Ti", 0.1837, 0.0233, 0.7459], ["Ti", 0.2361, 0.7363, 0.6674], ["O", 0.1482, 0.8305, 0.9625], ["Ta", 0.3262, 0.3642, 0.6677], ["O", 0.1109, 0.6421, 0.783], ["Ti", 0.8068, 0.9378, 0.6673], ["Ti", 0.4703, 0.9983, 0.719], ["O", 0.8122, 0.6634, 0.9611], ["O", 0.6801, 0.4855, 0.6907], ["O", 0.3931, 0.4, 0.8585], ["O", 0.6163, 0.3088, 0.963], ["O", 0.1623, 0.588, 0.6993], ["O", 0.341, 0.0513, 0.8193]]}, "definitions": "The barrier for holes is the channel's valence edge less the insulator's, and that for electrons is the insulator's conduction edge less the channel's. By our own rule, the glass's valence edge passes over one filled level for every 20 anions, which in oxides usually puts it 0.2 to 0.7 eV under the highest, and with nitrogen can put it further. Its conduction edge passes over up to as many empty levels that are spread over fewer than ten atoms.", "run_times": ["r²SCAN and HSE06 on the channel's crystal (4 atoms): 11 s on 16 vCPUs (Intel Xeon).", "melt, quench and vibrations of the glass with PET-MAD, 6 runs (104 atoms): 1,724 to 2,009 s each on 4 vCPUs (AMD EPYC).", "r²SCAN relaxation of the glass in the DFT code, 6 runs (104 atoms): 278 to 1,046 s each on 16 vCPUs (AMD EPYC, Intel Xeon).", "levels of the glass in the DFT code, once with HSE06 and twice with dielectric-dependent PBE0, 6 runs (104 atoms): 408 to 972 s each on 16 vCPUs (AMD EPYC, Intel Xeon).", "melt and quench of the insulator on the channel with PET-MAD, 10 runs (284 atoms): 554 to 1,378 s each on 16 vCPUs (AMD EPYC, Intel Xeon).", "r²SCAN relaxation of the stack in the DFT code, 10 runs (374 atoms): 378 to 1,864 s each on 16 vCPUs (Intel Xeon)."]}